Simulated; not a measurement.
{"material": "Cmcm ScSi(111) on P6₃/mmc AuSn(10-11)", "family": "joints between two conductors", "design": {"substrate": "AuSn", "film": "ScSi", "fit": 1}, "method": "One abrupt interface between two stoichiometric slabs in vacuum, at 0 K, with the film strained to the substrate. Indices are on the axes of each space group's standard setting. Each crystal was relaxed beforehand in r²SCAN+rVV10 in VASP. The learned potential PET-MAD ranked its faces and endings, and with D3 chose the arrangement, and but for magnetic metals and some other magnets set the film's thinning and inner displacements and each slab's far face, which DFT holds as they are. r²SCAN+rVV10 in our DFT code (PAW, 480 eV, dipole correction) relaxed up to 6 Å on each side of the interface, and the same atoms of each slab alone, for up to three pairs of endings. The values are those of the pair with the highest work of separation less the cost of its two cuts, which is the potential's less what the bare slabs gain in DFT.", "check_against_measurements": {"summary": "The works were compared with published values for 30 pairs. The 6 pairs of solid elements, whose values rest on estimated surface energies, were 0.27 J/m² off (root mean square), but the 24 of a metal on a carbide, nitride or boride, mostly measured as liquid drops and then raised by 28% (the median by which the solid metals' calculated surface energies exceed their liquids' measured surface tensions), were 1.3 J/m² too high on average, and their differences hardly beat predicting none (1.15 against 1.26 J/m²). The work functions of 41 faces, nearly all of elements, were 0.31 eV off, and 0.11 eV too low on average. Works between other compounds, and the distance, are unchecked. About a fifth of the library was added after this comparison: most of its magnets, ordered alloys and semimetals, every crystal of over 24 atoms, and those with Pr, Nd or a noble gas.", "properties": {"work of separation": {"bar": "missed, with an error in a change of 1.18 J/m², against a bar of 0.45 and 1.44 for predicting no change", "least_change_taken_as_resolved": "1.45 J/m²"}, "contact potential": {"bar": "missed, with an error in a change of 0.41 eV, against a bar of 0.30 and 0.82 for predicting no change", "least_change_taken_as_resolved": "0.45 eV"}}}, "warnings": ["Nothing tests how far the two crystals would react in time, or whether this interface could be grown. Other faces, endings or oxygen contents can give very different values."], "caution": "Some of these results are doubtful; see the notes after them.", "substrate": {"formula": "AuSn", "space_group": "P6_3/mmc", "lattice_lengths_A": [4.334, 4.334, 5.586], "face": "(10-11)", "cells_in_the_ending": 1, "outer_planes_before_relaxing": "Au, AuSn at 1.4 Å, Sn at 1.8 Å", "on_the_relaxed_bare_face": "each element's outermost atom lies at a depth of 0.0 Å for Au and 0.7 Å for Sn", "bare_work_function_eV": 4.65}, "film": {"formula": "ScSi", "space_group": "Cmcm", "lattice_lengths_A": [3.986, 9.885, 3.663], "face": "(111)", "cells_in_the_ending": 1, "outer_planes_before_relaxing": "ScSi, ScSi at 0.8 Å, ScSi at 2.7 Å", "on_the_relaxed_bare_face": "each element's outermost atom lies at a depth of 0.0 Å for Si and 0.3 Å for Sc", "note": "The lattice lengths are the unstrained crystal's, and the bare levels the strained film's.", "bare_work_function_eV": 4.11}, "fit": "4 cells of ScSi(111) on 4 of AuSn(10-11), with [3-1-2] along [1-210], in 116.7 Å² and 144 atoms; the film is strained by +4.3% and +0.8% in the plane and −0.8% along its normal", "values": {"work_of_separation_J_per_m2": 1.88, "shortest_distance_across_A": 2.36, "contact_potential_eV": -0.54}, "standard_errors": {}, "definitions": {"work_of_separation_J_per_m2": "The energy to part the interface into two relaxed slabs, with the film still strained.", "shortest_distance_across_A": "The shortest distance between an atom of the substrate and one of the film.", "contact_potential_eV": "The film's work function less the substrate's, on the bare faces that join."}, "search": ["the learned potential PET-MAD, with D3's dispersion, relaxed 32 placings of 2 pairs of endings, and has a work of separation of 2.00 J/m² for this one", "AuSn ends, before relaxing and in one cell of its face, in Au, AuSn at 1.4 Å, Sn at 1.8 Å", "ScSi ends, before relaxing and in one cell of its face, in ScSi, ScSi at 0.8 Å, ScSi at 2.7 Å"], "other_endings": ["in the same DFT with AuSn ending in AuSn, Sn at 0.5 Å, Au at 1.8 Å, which ranks 0.26 J/m² behind: contact potential −0.29 eV and work of separation 1.63 J/m², with a bare work function of 4.40 eV for AuSn and Si–Au nearest across (its joined cell's furthest atom, of Sn, moved 0.51 Å)"], "bonding": "shortest distance across 2.36 Å (Si–Au, the film's atom first); contacts within 1.17 times their covalent radii and 0.7 Å of both atoms' shortest: Si–Au 6.0 per nm² at 2.36–2.59 Å, Sc–Au 10.3 per nm² at 2.75–3.17 Å, Sc–Sn 4.3 per nm² at 3.08–3.54 Å", "structure": {"cell_A": [[-8.669, 0.0, 0.0], [0.0, -13.459, 0.0], [0.0, 0.0, 38.4]], "symbols": "Sn Au Sn Au Sn Au Sn Au Sn Au Sn Au Sn Au Sn Au Sn Au Sn Au Sn Au Sn Au Sn Au Sn Au Sn Au Sn Au Sn Au Sn Au Sn Au Sn Au Sn Au Sn Au Sn Au Sn Au Sn Au Sn Au Sn Au Sn Au Sn Au Sn Au Sn Au Sn Au Si Sc Sc Si Si Sc Sc Si Si Sc Sc Si Si Sc Sc Si Si Sc Sc Si Si Sc Sc Si Si Sc Sc Si Si Sc Sc Si Si Sc Sc Si Si Sc Sc Si Si Sc Sc Si Si Sc Sc Si Si Sc Sc Si Si Sc Sc Si Si Sc Sc Si Si Sc Sc Si Si Sc Sc Si Si Sc Sc Si Si Sc Sc Si Si Sc Sc Si", "substrate_atoms": 64, "positions_from_the_learned_potential_A": [[-4.33, -5.44, 7.47], [-6.49, -3.55, 7.78], [-4.32, -1.92, 7.85], [-6.5, -6.16, 9.2], [-6.5, -3.67, 10.58], [-4.33, -1.83, 10.76], [-6.5, -13.42, 10.97], [-4.33, -4.19, 12.35], [-4.32, -1.65, 13.63], [-4.33, -6.59, 13.75], [-6.53, -4.68, 14.16], [-6.43, -2.29, 15.47], [-4.44, -5.78, 16.34], [-6.77, -4.37, 17.83], [-4.32, -2.75, 17.3], [-5.47, -7.04, 18.48], [-8.67, -5.44, 7.47], [-2.16, -3.55, 7.78], [-8.66, -1.92, 7.85], [-2.17, -6.16, 9.2], [-2.16, -3.67, 10.58], [-8.67, -1.83, 10.76], [-2.16, -13.42, 10.97], [-8.67, -4.19, 12.35], [-8.62, -1.66, 13.66], [-8.66, -6.51, 14.08], [-2.14, -4.7, 14.14], [-2.18, -2.18, 15.36], [-8.6, -6.36, 17.08], [-2.04, -4.41, 17.15], [-0.02, -2.48, 17.15], [-2.62, -7.05, 18.0], [-2.16, -12.16, 7.47], [-4.33, -10.28, 7.78], [-2.16, -8.65, 7.85], [-4.33, -12.89, 9.2], [-4.33, -10.4, 10.58], [-2.17, -8.56, 10.76], [-4.33, -6.69, 10.97], [-2.17, -10.92, 12.35], [-2.1, -8.37, 13.65], [-2.11, -13.23, 13.89], [-4.32, -11.47, 14.2], [-4.36, -8.92, 15.3], [-2.42, -13.08, 16.67], [-4.53, -11.2, 17.25], [-2.32, -9.57, 17.13], [-4.59, -0.33, 18.4], [-6.5, -12.16, 7.47], [-8.66, -10.28, 7.78], [-6.49, -8.65, 7.85], [-8.67, -12.89, 9.2], [-8.67, -10.4, 10.58], [-6.5, -8.56, 10.76], [-8.67, -6.69, 10.97], [-6.5, -10.92, 12.35], [-6.6, -8.38, 13.66], [-6.48, -13.3, 13.82], [-8.64, -11.39, 14.22], [-0.08, -8.99, 15.59], [-6.59, -12.99, 16.54], [-8.66, -10.45, 18.35], [-6.46, -9.21, 17.14], [-0.07, -13.26, 18.03], [-7.87, -1.48, 30.93], [-1.77, -0.23, 30.62], [-0.94, -10.36, 30.16], [-7.84, -12.61, 30.15], [-0.8, -12.73, 28.29], [-7.71, -1.46, 28.15], [-6.79, -11.62, 27.63], [-0.65, -10.42, 27.46], [-6.69, -0.5, 25.76], [-0.58, -12.77, 25.59], [-8.3, -9.48, 25.06], [-6.53, -11.66, 24.89], [-8.23, -11.83, 23.22], [-6.42, -0.53, 23.0], [-1.17, -0.59, 22.58], [-8.09, -9.54, 22.36], [-5.41, -12.99, 20.6], [-7.94, -11.94, 20.55], [-2.71, -11.87, 19.77], [-1.11, -0.64, 19.97], [-7.87, -8.21, 30.93], [-1.77, -6.96, 30.62], [-0.94, -3.63, 30.16], [-7.84, -5.88, 30.15], [-0.8, -6.0, 28.29], [-7.71, -8.19, 28.15], [-6.79, -4.89, 27.63], [-0.65, -3.69, 27.46], [-6.69, -7.23, 25.76], [-0.58, -6.04, 25.59], [-8.3, -2.75, 25.06], [-6.53, -4.93, 24.89], [-8.23, -5.08, 23.17], [-6.45, -7.29, 23.06], [-1.17, -7.31, 22.51], [-8.06, -2.77, 22.33], [-5.45, -6.22, 20.76], [-7.97, -5.12, 20.39], [-2.81, -5.09, 19.97], [-0.95, -7.28, 19.81], [-3.53, -4.84, 30.93], [-6.1, -3.59, 30.62], [-5.27, -0.27, 30.16], [-3.51, -2.52, 30.15], [-5.14, -2.63, 28.29], [-3.37, -4.83, 28.15], [-2.46, -1.53, 27.63], [-4.99, -0.32, 27.46], [-2.35, -3.86, 25.76], [-4.91, -2.68, 25.59], [-3.96, -12.84, 25.06], [-2.19, -1.56, 24.89], [-3.89, -1.7, 23.21], [-2.09, -3.88, 23.02], [-5.52, -3.93, 22.52], [-3.71, -12.86, 22.31], [-1.06, -2.94, 20.57], [-3.63, -1.84, 20.52], [-7.13, -1.79, 19.86], [-5.34, -3.94, 19.82], [-3.53, -11.57, 30.93], [-6.1, -10.32, 30.62], [-5.27, -7.0, 30.16], [-3.51, -9.25, 30.15], [-5.14, -9.36, 28.29], [-3.37, -11.56, 28.15], [-2.46, -8.26, 27.63], [-4.99, -7.05, 27.46], [-2.35, -10.59, 25.76], [-4.91, -9.41, 25.59], [-3.96, -6.11, 25.06], [-2.19, -8.29, 24.89], [-3.89, -8.45, 23.16], [-2.09, -10.63, 22.99], [-5.5, -10.67, 22.44], [-3.7, -6.13, 22.36], [-1.07, -9.64, 20.55], [-3.63, -8.49, 20.37], [-7.13, -8.56, 20.06], [-5.3, -10.67, 19.66]], "relaxed_positions_A": [[-4.33, -5.44, 7.47], [-6.49, -3.55, 7.78], [-4.32, -1.92, 7.85], [-6.5, -6.16, 9.2], [-6.5, -3.67, 10.58], [-4.33, -1.83, 10.76], [-6.5, -13.42, 10.97], [-4.33, -4.19, 12.35], [-4.32, -1.63, 13.62], [-4.3, -6.58, 13.74], [-6.53, -4.68, 14.12], [-6.45, -2.29, 15.51], [-4.46, -5.78, 16.34], [-6.74, -4.39, 17.83], [-4.3, -2.76, 17.32], [-5.43, -7.08, 18.48], [-8.67, -5.44, 7.47], [-2.16, -3.55, 7.78], [-8.66, -1.92, 7.85], [-2.17, -6.16, 9.2], [-2.16, -3.67, 10.58], [-8.67, -1.83, 10.76], [-2.16, -13.42, 10.97], [-8.67, -4.19, 12.35], [-8.63, -1.64, 13.65], [-8.63, -6.53, 14.09], [-2.13, -4.71, 14.11], [-2.19, -2.16, 15.38], [-8.61, -6.3, 17.03], [-2.07, -4.43, 17.08], [-0.04, -2.55, 17.17], [-2.59, -7.04, 17.98], [-2.16, -12.16, 7.47], [-4.33, -10.28, 7.78], [-2.16, -8.65, 7.85], [-4.33, -12.89, 9.2], [-4.33, -10.4, 10.58], [-2.17, -8.56, 10.76], [-4.33, -6.69, 10.97], [-2.17, -10.92, 12.35], [-2.09, -8.35, 13.65], [-2.12, -13.22, 13.9], [-4.32, -11.46, 14.15], [-4.3, -8.91, 15.32], [-2.41, -13.07, 16.68], [-4.52, -11.21, 17.26], [-2.31, -9.59, 17.14], [-4.6, -0.33, 18.4], [-6.5, -12.16, 7.47], [-8.66, -10.28, 7.78], [-6.49, -8.65, 7.85], [-8.67, -12.89, 9.2], [-8.67, -10.4, 10.58], [-6.5, -8.56, 10.76], [-8.67, -6.69, 10.97], [-6.5, -10.92, 12.35], [-6.56, -8.37, 13.66], [-6.48, -13.31, 13.82], [-8.62, -11.4, 14.2], [-0.07, -8.99, 15.62], [-6.57, -12.98, 16.53], [-8.65, -10.43, 18.34], [-6.44, -9.22, 17.12], [-0.03, -13.29, 18.04], [-7.88, -1.49, 30.94], [-1.78, -0.24, 30.64], [-0.95, -10.37, 30.18], [-7.85, -12.62, 30.17], [-0.81, -12.74, 28.31], [-7.71, -1.47, 28.17], [-6.8, -11.63, 27.65], [-0.66, -10.43, 27.47], [-6.69, -0.51, 25.77], [-0.59, -12.78, 25.61], [-8.3, -9.49, 25.07], [-6.53, -11.67, 24.91], [-8.24, -11.84, 23.22], [-6.41, -0.51, 23.01], [-1.2, -0.6, 22.56], [-8.09, -9.53, 22.35], [-5.42, -12.99, 20.61], [-7.97, -11.95, 20.53], [-2.74, -11.91, 19.78], [-1.13, -0.66, 19.95], [-7.88, -8.21, 30.94], [-1.78, -6.97, 30.64], [-0.95, -3.64, 30.18], [-7.85, -5.89, 30.17], [-0.81, -6.01, 28.31], [-7.71, -8.2, 28.17], [-6.8, -4.9, 27.65], [-0.66, -3.7, 27.47], [-6.69, -7.24, 25.77], [-0.59, -6.05, 25.61], [-8.3, -2.76, 25.07], [-6.53, -4.94, 24.91], [-8.24, -5.08, 23.18], [-6.43, -7.26, 23.06], [-1.2, -7.33, 22.49], [-8.06, -2.76, 22.33], [-5.46, -6.21, 20.74], [-7.98, -5.1, 20.4], [-2.83, -5.07, 19.93], [-0.95, -7.29, 19.8], [-3.54, -4.85, 30.94], [-6.11, -3.6, 30.64], [-5.28, -0.28, 30.18], [-3.52, -2.53, 30.17], [-5.15, -2.64, 28.31], [-3.38, -4.84, 28.17], [-2.47, -1.54, 27.65], [-4.99, -0.33, 27.47], [-2.36, -3.87, 25.77], [-4.92, -2.69, 25.61], [-3.97, -12.85, 25.07], [-2.2, -1.57, 24.91], [-3.9, -1.72, 23.22], [-2.08, -3.86, 23.04], [-5.55, -3.94, 22.51], [-3.72, -12.86, 22.32], [-1.09, -2.95, 20.58], [-3.65, -1.81, 20.53], [-7.14, -1.79, 19.86], [-5.35, -3.93, 19.83], [-3.54, -11.58, 30.94], [-6.11, -10.33, 30.64], [-5.28, -7.01, 30.18], [-3.52, -9.26, 30.17], [-5.15, -9.37, 28.31], [-3.38, -11.57, 28.17], [-2.47, -8.27, 27.65], [-4.99, -7.06, 27.47], [-2.36, -10.6, 25.77], [-4.92, -9.42, 25.61], [-3.97, -6.12, 25.07], [-2.2, -8.3, 24.91], [-3.89, -8.47, 23.15], [-2.08, -10.62, 23.0], [-5.54, -10.68, 22.43], [-3.7, -6.11, 22.35], [-1.09, -9.64, 20.53], [-3.65, -8.46, 20.36], [-7.13, -8.57, 20.05], [-5.29, -10.69, 19.67]], "largest_force_eV_per_A": 0.025}, "notes_on_the_results": {"warnings": ["The joined cell has rearranged, moving an atom of Au in AuSn by 1.5 Å, and another search could end elsewhere."]}, "run_times": ["structure search with the learned potential PET-MAD and D3 (144 atoms): 269 s on 16 vCPUs (AMD EPYC).", "r²SCAN+rVV10 relaxation of a slab in our DFT code, 5 runs (64 to 144 atoms): 70 to 447 s each on 16 vCPUs (AMD EPYC, Intel Xeon).", "r²SCAN+rVV10 single point of a slab in our DFT code, 2 runs (144 atoms): 162 to 252 s each on 60 vCPUs (AMD EPYC, Intel Xeon).", "r²SCAN+rVV10 single point of a slab in our DFT code, 3 runs (64 to 80 atoms): 93 to 136 s each on 16 vCPUs (AMD EPYC, Intel Xeon)."]}